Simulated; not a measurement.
{"film": "amorphous In–Ga oxide (In:Ga = 2:1)", "defect": "an oxygen vacancy", "method": "Plane-wave PAW DFT in VASP 6.6.1, with the potentials In_d, Ga_d_GW, Zn, O and H, at 450 eV, in a periodic amorphous cell of about 72 metal atoms, made self-consistent at the one k-point (¼, ¼, ¼). Each run begins with a rough one in PBEsol, which in a charged cell gives a BRMIX warning, as it starts from neutral atoms. Every run is a single point at a structure that r²SCAN relaxed in our DFT code, in a cell that a learned potential had quenched. A defect's structure is a minimum from a search about one site. It needn't be the lowest there, nor its charge the stable one. The cell has one defect for about 100 O, and a uniform background cancels any charge. Its O are matched to the perfect film's by the least movement, which also names any vacant site, and a distance from the defect is from the nearest of that site and its H. The O K edge is the absorption of X-rays by one O's 1s electron, in the dipole approximation, as the mean of three polarisations. The cell is made self-consistent, without spin, with a whole 1s electron or half of one taken from that O and from the cell, in the meta-GGA r²SCAN or LAK. With that density held, the empty levels are found at four special k-points. A line's energy is its level, plus the cost in total energy of the whole hole in the same functional, plus one constant for each method, which puts crystalline ZnO's highest peak at 537.6 eV, the median of seven published spectra, which span 1.1 eV. Lines are Gaussians, 1 eV wide at half height, and there are no vibrations or excitations of a second electron. Everything is for 528 to 548 eV. The edge is where the cross-section first reaches 0.25 Mb, the mean energy is weighted by it, and a peak is a maximum that stands out by 3% of the highest. An initial-state shift is the depth of r²SCAN's 1s level with no hole, less the mean in the perfect cell. For that, the levels of the half of the atoms that lie furthest from the defect are aligned with the perfect cell's. The O is the hydroxyl's, or at a vacancy the one within 4 Å whose level the vacancy changes most, up or down. It's compared with the O at the same site of the perfect film. A film's spectrum would be the mean over all its O. The initial-state shifts aren't corrected for the charged defect's periodic images or background. In, Ga and Zn count as bonded to O within 2.65, 2.35 and 2.5 Å, and to H within 2.45, 2.2 and 2.25, and H to O within 1.3.", "film's_making": "The film is modelled by 8 cubic, periodic and stoichiometric cells of 180 atoms, with no surface and no hydrogen of their own. A learned potential cooled each from a melt, at 10 K/ps from 1,900 to 700 K, at no pressure. r²SCAN relaxed the cells to zero pressure, though a cube keeps a shear stress of about 1 GPa, and aged them: it put a vacancy (neutral, and +2) or a proton at each O, or a hydride beside each metal atom, relaxed, undid that and relaxed again, and kept any form that was over 0.04 eV lower with no O–O or metal–metal bond. A wider search can still find lower ones. A sputtered or ALD film isn't made so, and its structure may differ.", "known_errors": "At three sites in r²SCAN with a whole hole, a 3×3×3 mesh in place of the four k-points changed the cross-section by 1% on average, and moved the edge and peaks by at most 0.1 eV, though a faint peak can come or go. No larger cell was tried, and no second code has repeated a spectrum.", "lab_check": "Six measured peaks of crystalline β-Ga₂O₃, In₂O₃ and Mg(OH)₂ were compared with our nearest ones. On the scale that we had fixed beforehand, from the highest peaks of ZnO and MgO, r²SCAN's with a whole hole were 1.0 eV off on average, or 30% of the peaks' spacing, which misses our bar of 15%. That matched different peaks of MgO, so after seeing the spectra we set the scale here on ZnO alone. On it the miss is 0.5 eV (15%) with a whole hole in either functional, which is no fresh test. Half a hole does as well on the oxides, but gives no separate first peak in the hydroxide. The heights weren't checked, and we found no measured spectrum of a film like these or of a defect.", "series": "O K edges: oxygen vacancies in amorphous In–Ga oxide (In:Ga = 2:1)", "cell": {"name": "cell 8, site 176", "atoms_with_no_defect": "In48 Ga24 O108", "side_Å": 13.11, "film's_density_g/cm³": 6.44}, "charge": "+2", "metals_about_the_vacant_site_in_the_perfect_film": "In2Ga", "atoms_within_4_Å_of_the_defect_or_described_below,_by_their_numbers_in_this_cell,_xyz_in_Å": "the vacant site: 0.00 0.00 0.00; O 119: -1.77 0.17 0.73; Ga 50: -1.30 -1.51 0.02; O 134: -0.14 -1.59 -1.41; In 15: 1.31 0.35 1.88; In 19: 0.56 0.04 -2.49; O 158: 2.46 1.27 0.28; Ga 68: -1.46 1.86 1.69; O 125: -0.49 -2.80 1.05; O 153: -1.03 1.51 -2.45; O 89: -0.40 0.67 3.01; O 73: 2.01 -1.54 2.22; O 100: 1.50 2.07 -2.34; O 87: -2.14 2.85 0.21; O 155: -3.03 -1.83 -0.54; O 132: 0.11 2.92 2.09; Ga 53: 2.17 2.88 -0.79; O 159: 2.58 -0.34 -2.65; In 7: -3.73 0.10 -0.14; In 23: 1.63 -3.27 0.86; O 108: 2.73 -2.48 -0.73; In 26: 3.72 -0.56 -0.89", "about_this_form": ["The perfect film here is a lower form of the cell, to which the search for this defect led."], "O": "atom 134", "is": "the most changed O within 4 Å", "neighbours_(and_how_many_O_each_metal_has)": "Ga at 1.84 Å (4 O), In at 2.08 Å (5 O), In at 2.19 Å (5 O)", "from_the_defect_Å": 2.13, "in_the_perfect_film": "Ga at 1.84 Å (4 O), In at 2.06 Å (5 O), In at 2.10 Å (6 O)", "moved_from_there_Å": 0.55, "initial-state_shift_in_r²SCAN_eV": 0.33, "of_which_the_change_from_the_perfect_film_eV": 0.83, "absorption_in_the_perfect_film": {"cross-section_in_Mb_at_every_0.5_eV_from_528_eV": {"r²SCAN, whole hole": "0.00 0.00 0.00 0.00 0.00 0.01 0.06 0.16 0.32 0.51 0.69 0.72 0.69 0.68 0.61 0.60 0.60 0.69 0.91 1.11 1.13 0.94 0.80 0.76 0.69 0.58 0.47 0.37 0.32 0.29 0.30 0.32 0.33 0.30 0.29 0.32 0.34 0.36 0.38 0.38 0.37", "r²SCAN, half a hole": "0.00 0.00 0.00 0.00 0.02 0.05 0.10 0.20 0.31 0.46 0.62 0.68 0.68 0.66 0.65 0.62 0.58 0.68 0.86 1.11 1.27 1.19 1.11 1.10 1.00 0.84 0.64 0.50 0.42 0.38 0.39 0.41 0.38 0.36 0.37 0.38 0.40 0.42 0.43 0.43 0.42", "LAK, whole hole": "0.00 0.00 0.00 0.00 0.00 0.02 0.06 0.17 0.32 0.50 0.66 0.70 0.68 0.68 0.61 0.59 0.59 0.68 0.88 1.06 1.09 0.92 0.77 0.74 0.66 0.55 0.46 0.37 0.32 0.30 0.29 0.31 0.31 0.29 0.29 0.32 0.35 0.36 0.37 0.37 0.36"}, "peaks_in_eV_(and_Mb)": {"r²SCAN, whole hole": "533.3 (0.73), 537.8 (1.15), 543.8 (0.33)", "r²SCAN, half a hole": "534.0 (0.68), 538.0 (1.27)", "LAK, whole hole": "533.4 (0.71), 537.8 (1.11)"}, "edge_eV": {"r²SCAN, whole hole": 531.8, "r²SCAN, half a hole": 531.75, "LAK, whole hole": 531.77}, "mean_energy_eV": {"r²SCAN, whole hole": 538.65, "r²SCAN, half a hole": 538.98, "LAK, whole hole": 538.64}}, "absorption_with_the_defect": {"cross-section_in_Mb_at_every_0.5_eV_from_528_eV": {"r²SCAN, whole hole": "0.00 0.00 0.00 0.00 0.00 0.02 0.05 0.17 0.39 0.62 0.85 0.90 0.90 0.91 0.88 0.82 0.75 0.65 0.64 0.72 0.73 0.67 0.59 0.53 0.51 0.49 0.47 0.43 0.36 0.31 0.31 0.34 0.37 0.35 0.33 0.31 0.31 0.31 0.33 0.35 0.36", "r²SCAN, half a hole": "0.00 0.00 0.00 0.00 0.01 0.04 0.11 0.23 0.34 0.52 0.74 0.85 0.90 0.99 1.01 0.96 0.84 0.75 0.84 0.96 0.93 0.84 0.74 0.71 0.70 0.67 0.61 0.50 0.42 0.38 0.40 0.43 0.44 0.42 0.38 0.36 0.36 0.36 0.38 0.39 0.39", "LAK, whole hole": "0.00 0.00 0.00 0.00 0.00 0.03 0.07 0.20 0.42 0.63 0.83 0.87 0.89 0.90 0.88 0.82 0.72 0.61 0.60 0.68 0.70 0.65 0.58 0.52 0.50 0.48 0.45 0.42 0.36 0.31 0.31 0.34 0.36 0.34 0.32 0.30 0.30 0.31 0.32 0.35 0.37"}, "peaks_in_eV_(and_Mb)": {"r²SCAN, whole hole": "534.4 (0.91), 537.8 (0.74), 544.0 (0.37)", "r²SCAN, half a hole": "534.8 (1.01), 537.6 (0.97), 543.8 (0.44)", "LAK, whole hole": "534.4 (0.90), 537.8 (0.71), 543.9 (0.36)"}, "edge_eV": {"r²SCAN, whole hole": 531.69, "r²SCAN, half a hole": 531.59, "LAK, whole hole": 531.62}, "mean_energy_eV": {"r²SCAN, whole hole": 538.28, "r²SCAN, half a hole": 538.52, "LAK, whole hole": 538.25}}, "change_from_the_perfect_film_eV": {"edge": {"r²SCAN, whole hole": -0.11, "r²SCAN, half a hole": -0.16, "LAK, whole hole": -0.16}, "mean energy": {"r²SCAN, whole hole": -0.36, "r²SCAN, half a hole": -0.46, "LAK, whole hole": -0.39}}, "run_times": ["r²SCAN ground state, with core levels and field gradients, in VASP, 2 runs (179 to 180 atoms): 828 to 912 s each on 16 vCPUs (AMD EPYC, Intel Xeon).", "r²SCAN single point with a core hole, and its absorption at that density, in VASP, 2 runs (179 to 180 atoms): 2,539 to 2,723 s each on 16 vCPUs (Intel Xeon).", "r²SCAN single point with half a core hole, and its absorption at that density, in VASP, 2 runs (179 to 180 atoms): 1,926 to 3,010 s each on 16 vCPUs (AMD EPYC).", "LAK single point with a core hole, and its absorption at that density, in VASP, 2 runs (179 to 180 atoms): 1,767 to 3,160 s each on 16 vCPUs (AMD EPYC, Intel Xeon).", "LAK ground state, with core levels and field gradients, in VASP, 2 runs (179 to 180 atoms): 859 to 1,206 s each on 16 vCPUs (AMD EPYC, Intel Xeon)."]}